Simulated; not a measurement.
{"material": "amorphous SiO₂/largely crystalline HfO₂ with an oxide layer of 50% Ga and 50% Lu", "family": "dipole layers between amorphous silica and largely crystalline hafnia", "design": {"dopant": "Ga", "codopant": "Lu", "share": 50}, "added_cations_1e14_per_cm2": {"Ga": 3.63, "Lu": 3.63}, "method": "Learned potentials made this structure. NEP89 quenched the two films, and PET-MAD relaxed them, and then, with every mass set to 25 u, melted the middle of the stack at 5000 K, held it at 3200 K for 4.5 ps, cooled it to 1400 K in 9 ps and then to 100 K, and relaxed it. r²SCAN at 500 eV (PAW, Γ point, dipole correction) then relaxed it for up to 12 steps, towards 0.12 eV/Å. Atoms tagged 0 stayed where the potentials put them, and those tagged 2 moved as one body. The undoped stacks' and crystalline oxides' values were calculated beforehand in the DFT code, with the same PAW files. A threshold shift is the vacuum step of a blank, which is the same stack with a layer of HfO₂, less this stack's.", "check_against_measurements": "This method missed its check: for six elements, differences between mean shifts were 0.32 V off, where 0.25 was allowed and predicting no change gives 0.44. That supports a large change's direction, and not its size. The other quantities are unchecked. No measured shift was compared for Ga. No measured shift was compared for Lu.", "limits": "There is no silicon channel, gate metal or fixed charge, and the layer was put at the interface by hand. The potentials have no explicit long-range electrostatics. PET-MAD's energies favour large dipoles more than r²SCAN's do, so it probably exaggerates differences between layers. The slab's free faces can set its gap. The melt's height is fixed by an assumed volume for each oxide, which the added thickness mostly repeats.", "note": "This is one small glass. Its step scatters from glass to glass by 0.6 to 1.2 V, depending on the layer, so only the mean of many is a prediction. A state's shares are as the DFT code divides it among the atoms, and another division would give other shares.", "zero_of_the_shifts": "The blank only adds HfO₂ to HfO₂, which should shift nothing, yet its vacuum step lies 0.26 ± 0.05 V from that of the stack with no layer, for an unknown cause. So the zero of these shifts is unsure by about that much, and those from the blank were mostly more negative than the measured ones.", "threshold_shift_of_all_cells_V": {"mean": 0.022, "standard_error": 0.071, "cells": 127, "mean_from_the_stack_with_no_layer": 0.288}, "r2SCAN": {"vacuum_step_hafnia_less_silica_eV": -1.357, "slab_gap_eV": 4.453, "highest_filled_state_shares": {"O": 0.91, "Si": 0.02, "Hf": 0.01, "Lu": 0.05, "Ga": 0.01}, "lowest_empty_state_shares": {"O": 0.4, "Si": 0.0, "Hf": 0.6, "Lu": 0.0, "Ga": 0.0}, "threshold_shift_V": -0.504, "largest_force_left_eV_per_angstrom": 0.041, "dopants": {"Ga": {"effective_coordination_number": 4.49, "oxygen_bond_angstrom": 1.898, "share_of_its_oxygens_on_Si": 0.36, "share_of_its_oxygens_on_Hf": 0.57}, "Lu": {"effective_coordination_number": 5.18, "oxygen_bond_angstrom": 2.213, "share_of_its_oxygens_on_Si": 0.38, "share_of_its_oxygens_on_Hf": 0.71}}, "Si_O_Si_bridges": 41, "oxygens_on_one_Si": 14, "O_O_bonds": 0}, "structure_from_the_learned_potentials": {"cell_angstrom": [10.5, 10.5, 29.0], "elements": "O O O O Si O Si O O O O O Si O O Si Si Si O Si Si O O O Si O Si O O Si O O O Si O O O O O Si Si O O Si O O O O O Si Si O O O O O O Si Si O Si O O O Si Si O O Si O O Si O Hf Hf O O O O O O O O O O O O Hf O O Hf Hf O O O Hf Hf O O Hf O Hf Hf O Hf Hf Hf Hf O O Hf O Hf O O O O O O O O O O Hf O O O O Hf Hf Hf Hf O O O O Hf O Hf O O Hf O O Lu O O O Lu O O O O Lu O O Ga Ga O Ga O Ga Lu O", "tags": "01001111001000010100011011110001001000001110110010001011111100011010110121211222221112211222122211121112112111222212111121112122211212222221211111111111111111111111", "positions_angstrom": [[7.958, 3.794, 7.809], [6.269, 8.548, 10.115], [5.118, 6.359, 5.509], [9.864, 5.05, 6.258], [2.908, 9.67, 9.746], [0.861, 2.744, 10.02], [2.967, 4.683, 11.281], [8.483, 6.864, 10.487], [9.252, 0.925, 7.96], [0.346, 1.408, 5.827], [4.518, 4.538, 11.721], [6.62, 9.999, 7.823], [1.799, 3.466, 8.771], [5.679, 4.941, 7.598], [5.818, 0.955, 5.65], [1.718, 6.25, 15.827], [1.825, 1.175, 6.505], [7.157, 7.583, 11.033], [1.164, 7.209, 6.716], [4.845, 2.131, 6.201], [5.746, 4.946, 5.965], [6.378, 3.95, 9.912], [6.026, 0.565, 12.404], [1.703, 10.051, 6.51], [1.032, 1.285, 10.758], [7.714, 8.763, 12.058], [7.026, 4.317, 14.196], [6.103, 5.644, 14.722], [5.318, 7.782, 7.838], [0.31, 5.913, 7.29], [3.46, 8.271, 6.164], [2.132, 3.915, 12.435], [8.858, 8.914, 8.989], [5.643, 9.071, 8.772], [2.791, 8.727, 11.053], [2.117, 8.838, 8.589], [7.311, 4.863, 5.5], [4.976, 3.59, 5.449], [1.847, 2.175, 7.793], [2.095, 8.552, 6.991], [9.587, 7.557, 9.532], [8.318, 0.289, 13.262], [7.834, 0.408, 10.396], [9.296, 1.217, 6.331], [3.062, 6.732, 15.091], [2.974, 4.052, 9.745], [4.357, 10.012, 9.09], [9.771, 6.56, 8.315], [6.208, 6.364, 11.422], [6.4, 3.652, 8.282], [5.002, 7.804, 6.238], [8.697, 2.614, 5.755], [0.468, 7.724, 10.288], [8.28, 0.032, 5.781], [10.332, 0.28, 10.281], [7.024, 4.232, 12.55], [2.391, 6.201, 11.284], [9.04, 0.03, 9.329], [7.419, 10.449, 11.915], [5.194, 7.5, 16.293], [6.719, 10.214, 6.186], [3.318, 1.574, 5.927], [5.481, 2.404, 7.711], [1.11, 1.126, 12.403], [1.546, 0.698, 13.957], [8.514, 4.124, 6.312], [2.374, 0.635, 10.129], [6.064, 8.851, 5.561], [6.07, 4.727, 11.334], [1.124, 4.785, 15.401], [1.253, 4.799, 8.022], [1.628, 7.633, 11.435], [6.281, 2.389, 21.728], [8.876, 9.247, 19.466], [7.745, 2.386, 23.12], [8.468, 7.492, 14.438], [4.857, 5.466, 17.756], [1.027, 5.889, 21.731], [1.028, 9.394, 21.727], [1.03, 2.392, 21.737], [9.003, 9.402, 21.53], [3.792, 7.643, 23.486], [7.283, 2.154, 18.448], [2.36, 0.608, 19.594], [5.866, 9.32, 14.61], [6.598, 4.135, 23.55], [3.755, 9.403, 21.531], [6.45, 0.821, 14.404], [7.164, 9.763, 18.574], [3.79, 4.141, 23.497], [5.168, 7.637, 22.021], [7.75, 5.886, 23.119], [4.776, 0.897, 15.839], [1.353, 7.642, 23.54], [9.006, 2.39, 21.538], [5.162, 0.639, 22.02], [6.274, 4.019, 18.439], [4.908, 7.594, 19.739], [4.887, 2.56, 17.785], [10.412, 0.642, 22.022], [4.935, 0.726, 19.73], [8.928, 6.197, 16.078], [3.394, 9.465, 19.323], [6.603, 7.637, 23.546], [3.532, 5.854, 19.362], [6.169, 7.957, 18.139], [7.75, 9.391, 23.116], [3.429, 2.28, 19.38], [9.647, 0.623, 19.864], [10.003, 9.324, 17.778], [2.5, 5.889, 23.116], [6.277, 9.388, 21.731], [2.498, 2.39, 23.125], [9.038, 4.141, 23.494], [10.223, 4.126, 19.803], [1.346, 0.639, 23.549], [7.716, 5.208, 17.612], [2.145, 6.054, 17.452], [4.816, 9.537, 17.773], [2.383, 2.408, 17.526], [9.037, 0.639, 23.495], [10.193, 7.643, 19.844], [2.427, 4.171, 19.46], [8.809, 5.784, 19.412], [6.595, 0.639, 23.546], [7.546, 0.585, 16.178], [3.788, 0.642, 23.493], [1.349, 4.143, 23.551], [10.415, 7.642, 22.018], [6.012, 0.756, 17.704], [0.907, 7.784, 18.08], [10.414, 4.139, 22.026], [4.931, 4.191, 19.942], [9.005, 5.892, 21.534], [9.042, 7.643, 23.487], [3.757, 5.887, 21.534], [2.499, 9.394, 23.115], [3.755, 2.394, 21.539], [5.162, 4.136, 22.025], [10.107, 5.963, 17.819], [6.279, 5.885, 21.734], [8.983, 2.496, 19.446], [2.353, 7.601, 19.559], [7.658, 4.171, 19.913], [3.809, 9.194, 15.697], [0.456, 7.285, 15.883], [2.339, 9.07, 17.464], [7.677, 7.64, 16.75], [9.68, 8.954, 13.563], [7.656, 7.444, 19.482], [2.663, 10.091, 14.18], [3.78, 4.027, 15.324], [0.83, 7.983, 12.778], [0.972, 3.997, 17.87], [6.512, 2.853, 14.67], [2.087, 2.07, 14.737], [4.568, 5.729, 15.84], [2.246, 3.842, 14.205], [9.976, 2.408, 17.656], [3.63, 2.36, 16.177], [0.158, 0.154, 14.738], [6.7, 7.764, 15.067], [9.65, 0.598, 16.589], [8.469, 4.684, 14.868]]}, "structure_after_r2SCAN": {"cell_angstrom": [10.5, 10.5, 29.0], "elements": "O O O O Si O Si O O O O O Si O O Si Si Si O Si Si O O O Si O Si O O Si O O O Si O O O O O Si Si O O Si O O O O O Si Si O O O O O O Si Si O Si O O O Si Si O O Si O O Si O Hf Hf O O O O O O O O O O O O Hf O O Hf Hf O O O Hf Hf O O Hf O Hf Hf O Hf Hf Hf Hf O O Hf O Hf O O O O O O O O O O Hf O O O O Hf Hf Hf Hf O O O O Hf O Hf O O Hf O O Lu O O O Lu O O O O Lu O O Ga Ga O Ga O Ga Lu O", "tags": "01001111001000010100011011110001001000001110110010001011111100011010110121211222221112211222122211121112112111222212111121112122211212222221211111111111111111111111", "positions_angstrom": [[7.958, 3.794, 7.809], [6.234, 8.495, 10.111], [5.118, 6.359, 5.509], [9.864, 5.05, 6.258], [2.908, 9.678, 9.736], [0.839, 2.761, 9.98], [2.991, 4.67, 11.186], [8.465, 6.809, 10.425], [9.252, 0.925, 7.96], [0.346, 1.408, 5.827], [4.514, 4.528, 11.703], [6.62, 9.999, 7.823], [1.799, 3.466, 8.771], [5.679, 4.941, 7.598], [5.818, 0.955, 5.65], [1.691, 6.111, 15.534], [1.825, 1.175, 6.505], [7.158, 7.532, 10.997], [1.164, 7.209, 6.716], [4.845, 2.131, 6.201], [5.746, 4.946, 5.965], [6.36, 3.936, 9.887], [6.016, 0.477, 12.243], [1.703, 10.051, 6.51], [1.026, 1.29, 10.675], [7.788, 8.74, 11.938], [7.052, 4.129, 14.056], [6.15, 5.462, 14.542], [5.318, 7.782, 7.838], [0.31, 5.913, 7.29], [3.46, 8.271, 6.164], [2.085, 3.882, 12.257], [8.858, 8.914, 8.989], [5.643, 9.071, 8.772], [2.783, 8.736, 11.039], [2.117, 8.838, 8.589], [7.311, 4.863, 5.5], [4.976, 3.59, 5.449], [1.847, 2.175, 7.793], [2.095, 8.552, 6.991], [9.576, 7.553, 9.522], [8.322, 0.239, 13.163], [7.849, 0.428, 10.321], [9.296, 1.217, 6.331], [3.032, 6.56, 14.775], [3.031, 4.011, 9.674], [4.357, 10.012, 9.09], [9.771, 6.56, 8.315], [6.244, 6.314, 11.465], [6.4, 3.652, 8.282], [5.002, 7.804, 6.238], [8.697, 2.614, 5.755], [0.445, 7.75, 10.287], [8.28, 0.032, 5.781], [10.362, 0.249, 10.214], [7.041, 4.051, 12.424], [2.428, 6.188, 11.131], [9.055, 0.02, 9.294], [7.443, 10.416, 11.81], [5.167, 7.322, 15.996], [6.719, 10.214, 6.186], [3.318, 1.574, 5.927], [5.481, 2.404, 7.711], [1.076, 1.115, 12.298], [1.556, 0.579, 13.777], [8.514, 4.124, 6.312], [2.385, 0.657, 10.071], [6.064, 8.851, 5.561], [6.067, 4.682, 11.308], [1.08, 4.633, 15.173], [1.253, 4.799, 8.022], [1.654, 7.596, 11.376], [6.242, 2.213, 21.4], [8.843, 9.073, 19.15], [7.707, 2.21, 22.793], [8.443, 7.284, 14.151], [4.827, 5.299, 17.462], [0.989, 5.713, 21.403], [0.99, 9.217, 21.4], [0.992, 2.216, 21.41], [8.965, 9.226, 21.202], [3.753, 7.467, 23.159], [7.246, 1.993, 18.15], [2.346, 0.438, 19.275], [5.86, 9.154, 14.348], [6.559, 3.958, 23.222], [3.716, 9.227, 21.203], [6.412, 0.68, 14.236], [7.121, 9.588, 18.314], [3.752, 3.965, 23.17], [5.129, 7.461, 21.693], [7.712, 5.71, 22.792], [4.739, 0.716, 15.587], [1.314, 7.466, 23.212], [8.968, 2.214, 21.21], [5.123, 0.463, 21.692], [6.246, 3.851, 18.128], [4.877, 7.415, 19.433], [4.848, 2.394, 17.488], [10.373, 0.466, 21.695], [4.912, 0.562, 19.419], [8.908, 6.026, 15.803], [3.37, 9.291, 19.01], [6.565, 7.461, 23.218], [3.495, 5.694, 19.047], [6.147, 7.78, 17.844], [7.712, 9.215, 22.789], [3.39, 2.13, 19.073], [9.606, 0.459, 19.519], [9.971, 9.156, 17.469], [2.462, 5.713, 22.789], [6.239, 9.212, 21.403], [2.46, 2.214, 22.797], [8.999, 3.965, 23.166], [10.187, 3.962, 19.492], [1.308, 0.463, 23.221], [7.676, 5.077, 17.315], [2.138, 5.925, 17.149], [4.792, 9.347, 17.47], [2.344, 2.261, 17.244], [8.999, 0.462, 23.167], [10.162, 7.475, 19.528], [2.391, 4.02, 19.159], [8.776, 5.621, 19.1], [6.556, 0.463, 23.218], [7.52, 0.388, 15.955], [3.75, 0.466, 23.166], [1.311, 3.967, 23.224], [10.377, 7.466, 21.69], [5.973, 0.576, 17.459], [0.88, 7.64, 17.776], [10.376, 3.962, 21.698], [4.896, 4.004, 19.622], [8.966, 5.716, 21.206], [9.004, 7.467, 23.159], [3.719, 5.711, 21.206], [2.461, 9.218, 22.787], [3.717, 2.218, 21.211], [5.124, 3.959, 21.697], [10.092, 5.803, 17.522], [6.24, 5.709, 21.407], [8.941, 2.34, 19.133], [2.318, 7.445, 19.262], [7.618, 4.012, 19.602], [3.799, 9.011, 15.401], [0.43, 7.148, 15.6], [2.32, 8.909, 17.153], [7.672, 7.506, 16.466], [9.676, 8.813, 13.413], [7.628, 7.275, 19.182], [2.678, 9.976, 13.911], [3.77, 3.88, 15.069], [0.88, 7.847, 12.748], [0.935, 3.86, 17.565], [6.486, 2.708, 14.576], [2.113, 1.936, 14.547], [4.546, 5.566, 15.557], [2.219, 3.706, 14.005], [9.928, 2.302, 17.35], [3.619, 2.206, 15.915], [0.189, 0.011, 14.548], [6.689, 7.596, 14.802], [9.627, 0.471, 16.341], [8.524, 4.457, 14.659]]}, "run_times": ["melt and quench of 2 cells with the learned potential PET-MAD, 64 runs (164 atoms): 2,019 to 6,539 s each on 4 vCPUs (AMD EPYC, Intel Xeon).", "r²SCAN relaxation, 128 runs (164 atoms): 152 to 1,283 s each on 16 vCPUs (AMD EPYC, Intel Xeon).", "HSE06 single point, 3 runs (164 atoms): 629 to 732 s each on 16 vCPUs (AMD EPYC)."]}